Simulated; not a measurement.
{"guest": "Si", "face": "Mo(111)", "about": "Si in place of Mo, from the face inwards. That bears on whether it gathers at the face of a growing film of Mo, or is buried in it. The face was cut from the crystal with a = 3.15 Å.", "method": "Plane-wave PAW DFT in VASP 6.6.1, with its usual datasets at 450 eV. rev-vdW-DF2 made the structures, from the proposals of the learned potential PET-MAD. RPBE, BEEF-vdW and r²SCAN+rVV10 are single points on those, with all lengths scaled to each one's own lattice. The face is an ideal one, in a small cell with no other defect, and energies are electronic unless they say otherwise. The slab is Mo36, 9.7 Å thick with its lowest 9 atoms held, in a cell of 0.52 nm² by 23.5 Å. Its k-mesh is 3×3 for structures and 5×5 for energies, which are extrapolated from a Gaussian smearing of 0.2 eV, and have a dipole correction. The slab's runs have no spin, and each state was tested for a magnet from one start in rev-vdW-DF2. As the clean slab relaxed, an atom moved by 0.34 Å from the ideal cut. Against rev-vdW-DF2's, lengths are +0.9% in RPBE, +0.6% in BEEF-vdW, +0.0% in r²SCAN+rVV10. The guest is counted from solid Si, and the atom that it replaces from solid Mo.", "search": "One Mo atom was replaced in each of 4 of its planes. At each site, PET-MAD relaxed 32 starts up to 1.5 Å off the site, and DFT the lowest one or two that stayed within 2.4 Å of it and left the other atoms on theirs. Any structure in which whole planes of the film had slid was set aside, even if lower, since these values are for the unfaulted film. The guest may be lower between the atoms, on top of the face, or where a neighbour has filled the site, none of which is sought here, and nor is any barrier.", "known_errors": ["Our check against measurements, mostly quoted ones, had only lone atoms in pure metals, with no halogen and only two on a lattice site. It added the interstitials' zero-point energies. For the deepest H's energy against the enthalpy of solution in the bulk, in 14 cases (H), rev-vdW-DF2 was off by a mean 0.11 eV (24% of their mean size), and by 21% in the changes between them, which met our mark. The first figure is 42% in RPBE, 52% in BEEF-vdW and 23% in r²SCAN+rVV10. For the face's state against the deepest, beside the enthalpy of segregation, in 15 cases (C, S, Si and H), rev-vdW-DF2 was off by a mean 0.29 eV (23% of their mean size), and by 56% in the changes between them, which missed our mark. The first figure is 25% in RPBE, 25% in BEEF-vdW and 30% in r²SCAN+rVV10. Those on a lattice site were off by 0.70 eV (50%) and 0.75 eV (79%), against measurements that we had marked beforehand as weak.", "In random samples, the differences between a case's states and tops moved by a mean 0.01 eV (1% of their mean size) and at most 0.10 eV, in 174 cases, with two more k-points each way in rev-vdW-DF2. Lone atoms' formation energies then moved by a mean 0.01 eV (1% of their mean size) and at most 0.14 eV, in 171 cases. The Bader charges' grid wasn't tested.", "Our DFT code, a second code with its own datasets, differed on the energies between states and tops by a mean 0.02 eV (1% of their mean size) and at most 0.14 eV, in 122 cases, and in r²SCAN+rVV10 by a mean 0.02 eV (1% of their mean size) and at most 0.15 eV, in 122 cases. It didn't repeat the formation energies.", "On lattice sites, a larger slab moved those differences in rev-vdW-DF2 by a mean 0.11 eV (13% of their mean size) and at most 0.53 eV, in 18 cases, and the formation energies by a mean 0.09 eV (5% of their mean size) and at most 0.59 eV, in 20 cases.", "Between the atoms, a larger slab moved those differences in rev-vdW-DF2 by a mean 0.08 eV (4% of their mean size) and at most 0.37 eV, in 9 cases, and the formation energies by a mean 0.05 eV (4% of their mean size) and at most 0.20 eV, in 9 cases.", "With three times the starts, on the same potential, 1 of 119 states and 1 of 15 tops were new or over 0.05 eV lower."], "sites": [{"site_under_the_outermost_atoms_Å": 0.0, "the_guest_lies": "in the site", "formation_energy_eV": {"rev-vdW-DF2": -1.63, "RPBE": -1.52, "BEEF-vdW": -1.56, "r²SCAN+rVV10": -1.73, "range": "0.21 eV, 13% of their mean size", "signs": "agree"}, "energy_over_that_at_5.2_Å_eV": {"rev-vdW-DF2": -1.54, "RPBE": -1.44, "BEEF-vdW": -1.45, "r²SCAN+rVV10": -1.63, "range": "0.19 eV, 13% of their mean size", "signs": "agree"}, "in_rev-vdW-DF2": {"move_off_the_site_Å": 0.02, "height_over_the_clean_face's_outermost_atoms_Å": -0.02, "nearest_neighbours_Å": {"Mo": [2.53, 2.67, 2.67, 2.68, 2.9, 2.91, 2.91]}, "bader_charge_e": -0.44, "largest_move_of_a_film_atom_Å": 0.1, "it_and_its_neighbours_Å": "Si 0.00 0.00 -0.02; Mo 0.00 0.00 -2.55; Mo -2.58 0.00 -0.71; Mo 1.29 2.24 -0.71; Mo 1.29 -2.24 -0.71; Mo -1.26 2.17 -1.48; Mo -1.26 -2.18 -1.48; Mo 2.51 0.00 -1.48"}}, {"site_under_the_outermost_atoms_Å": 0.7, "the_guest_lies": "in the site", "formation_energy_eV": {"rev-vdW-DF2": -1.14, "RPBE": -1.14, "BEEF-vdW": -1.16, "r²SCAN+rVV10": -1.28, "range": "0.14 eV, 12% of their mean size", "signs": "agree"}, "energy_over_that_at_5.2_Å_eV": {"rev-vdW-DF2": -1.05, "RPBE": -1.06, "BEEF-vdW": -1.06, "r²SCAN+rVV10": -1.18, "range": "0.13 eV, 12% of their mean size", "signs": "agree"}, "in_rev-vdW-DF2": {"move_off_the_site_Å": 0.01, "height_over_the_clean_face's_outermost_atoms_Å": -0.74, "nearest_neighbours_Å": {"Mo": [2.67, 2.67, 2.67, 2.67, 2.67, 2.67, 2.67, 3.07, 3.07, 3.07]}, "bader_charge_e": -0.52, "largest_move_of_a_film_atom_Å": 0.06, "it_and_its_neighbours_Å": "Si 0.00 0.00 -0.74; Mo 2.57 0.00 -0.03; Mo -1.29 -2.23 -0.03; Mo -1.29 2.23 -0.03; Mo -2.57 0.00 -1.46; Mo 1.29 2.23 -1.46; Mo 1.29 -2.23 -1.46; Mo 0.00 0.00 -3.41; Mo -1.27 2.20 -2.46; Mo -1.27 -2.20 -2.47; Mo 2.54 0.00 -2.47"}}, {"site_under_the_outermost_atoms_Å": 2.5, "the_guest_lies": "in the site", "formation_energy_eV": {"rev-vdW-DF2": -0.05, "RPBE": -0.05, "BEEF-vdW": -0.07, "r²SCAN+rVV10": -0.07, "range": "0.02 eV, of values near zero", "signs": "agree"}, "energy_over_that_at_5.2_Å_eV": {"rev-vdW-DF2": 0.04, "RPBE": 0.03, "BEEF-vdW": 0.04, "r²SCAN+rVV10": 0.03, "range": "0.01 eV, of values near zero", "signs": "too near zero to tell"}, "in_rev-vdW-DF2": {"move_off_the_site_Å": 0.1, "height_over_the_clean_face's_outermost_atoms_Å": -2.55, "nearest_neighbours_Å": {"Mo": [2.47, 2.64, 2.72, 2.72, 2.72, 2.77, 2.77, 2.77]}, "bader_charge_e": -0.27, "largest_move_of_a_film_atom_Å": 0.08, "it_and_its_neighbours_Å": "Si 0.00 0.00 -2.55; Mo 0.00 0.00 -0.08; Mo 0.00 0.00 -5.19; Mo 1.30 -2.25 -3.37; Mo -2.59 0.00 -3.37; Mo 1.30 2.25 -3.37; Mo -1.27 -2.20 -1.46; Mo 2.54 0.00 -1.46; Mo -1.27 2.20 -1.46"}}, {"site_under_the_outermost_atoms_Å": 5.2, "the_guest_lies": "in the site", "formation_energy_eV": {"rev-vdW-DF2": -0.09, "RPBE": -0.08, "BEEF-vdW": -0.11, "r²SCAN+rVV10": -0.1, "range": "0.03 eV, of values near zero", "signs": "agree"}, "in_rev-vdW-DF2": {"move_off_the_site_Å": 0.02, "height_over_the_clean_face's_outermost_atoms_Å": -5.18, "nearest_neighbours_Å": {"Mo": [2.66, 2.7, 2.73, 2.73, 2.73, 2.73, 2.73, 2.73, 3.12, 3.12, 3.12, 3.2, 3.2, 3.2]}, "bader_charge_e": -0.43, "largest_move_of_a_film_atom_Å": 0.06, "it_and_its_neighbours_Å": "Si 0.00 0.00 -5.18; Mo 0.00 0.00 -7.84; Mo 0.00 0.00 -2.47; Mo 1.28 2.22 -6.14; Mo 1.28 -2.22 -6.14; Mo -2.56 0.00 -6.14; Mo -1.29 2.24 -4.30; Mo 2.59 0.00 -4.30; Mo -1.29 -2.24 -4.30; Mo 1.27 2.21 -3.39; Mo -2.55 0.00 -3.39; Mo 1.27 -2.21 -3.39; Mo -1.29 -2.23 -7.08; Mo -1.29 2.23 -7.08; Mo 2.57 0.00 -7.08"}}], "doubts": ["Some of these results are doubtful; see the notes after them."], "notes_on_the_results": {"doubts": ["The state at 2.5 Å may be a magnet, as its test with spin gave no usable energy."]}, "run_times": ["rev-vdW-DF2 single points on a crystal at several volumes in VASP, 2 runs (1 to 2 atoms): 353 to 395 s each on 16 vCPUs (AMD EPYC).", "RPBE single points on a crystal at several volumes in VASP, 2 runs (1 to 2 atoms): 23 to 25 s each on 16 vCPUs (AMD EPYC).", "BEEF-vdW single points on a crystal at several volumes in VASP, 2 runs (1 to 2 atoms): 395 to 420 s each on 16 vCPUs (AMD EPYC).", "r²SCAN+rVV10 single points on a crystal at several volumes in VASP, 2 runs (1 to 2 atoms): 94 to 367 s each on 16 vCPUs (AMD EPYC).", "a search with the learned potential PET-MAD, 5 runs (36 atoms): 30 to 48 s each on 16 vCPUs (AMD EPYC).", "rev-vdW-DF2 relaxation of a slab in VASP, with the learned potential PET-MAD choosing the steps, 6 runs (36 atoms): 427 to 806 s each on 16 vCPUs (AMD EPYC, Intel Xeon).", "rev-vdW-DF2 single point on a slab in VASP, with Bader's charges by critic2, 5 runs (36 atoms): 460 to 800 s each on 16 vCPUs (AMD EPYC, Intel Xeon).", "RPBE, BEEF-vdW and r²SCAN+rVV10 single points on a slab in VASP, 5 runs (36 atoms): 1,402 to 3,283 s each on 16 vCPUs (AMD EPYC, Intel Xeon).", "rev-vdW-DF2 test for spin in VASP, 5 runs (36 atoms): 1,059 to 5,916 s each on 16 vCPUs (AMD EPYC, Intel Xeon)."]}